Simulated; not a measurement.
{"formula": "Ca5Pd2Sn", "space_group": "I4/mcm", "property": "magnetic ground state among collinear orders", "method": {"name": "r²SCAN", "program": "dft", "known_error": "On metals with no moment on V to Ni or in an f shell in our tests, it told rightly whether a magnet has a net moment or is an antiferromagnet in 4 of 7, gave moments to 7 of 18 that have no magnetic order, and made weak magnets' moments several times too large. Its competing phases and elements may have used any of our builds. Put on one zero, their energies agreed within 0.13 meV per atom in nine of ten, but about one magnetic run in fifty ended in another state."}, "notes": ["The values with spin–orbit coupling rest on a further run, with no atom moved and the spins started along c. All the others leave it out.", "The polarisation is averaged over about 0.1 eV."], "caution": "Some of these results are doubtful; see the notes after them.", "values": {"magnetic_order": "ferromagnetic", "kind_of_order_is_decided_in_this_method": false, "net_moment_μB_per_formula_unit": 0.37, "magnetisation_T": 0.019, "spin_polarisation_at_fermi_level_percent": 19, "with_spin_orbit": {"net_spin_moment_μB_per_formula_unit": 0.42}, "without_it_on_the_same_k_points": {"net_spin_moment_μB_per_formula_unit": 0.43}, "list_of_orders": [{"order": "parallel spins", "energy_meV_per_magnetic_atom": 0}, {"order": "no moments", "energy_meV_per_magnetic_atom": 1.8}]}, "structure": {"cell": {"a": 7.878, "c": 14.424}, "sites": [["Ca", "4c", 0, 0, 0], ["Ca", "16l", 0.1699, 0.6699, 0.137], ["Pd", "8h", 0.3765, 0.8765, 0], ["Sn", "4a", 0, 0, 0.25]], "relaxed_in": "r²SCAN", "starting_structure": "a calculated one from the Alexandria database"}, "ground_state": {"method": "r²SCAN", "program": "dft", "energy_above_hull_meV_per_atom": 6}, "notes_on_the_results": {"notes": ["By their coarse meshes of k-points, the list's energies can be several meV off.", "The magnetic order is undecided, since no order with opposed spins was tried. The values are for parallel spins. The moment lies between the atoms. DFT often gives a metal weak moments that the real one lacks, so this one's may not be real.", "This is the lowest state found from two collinear starts. The list's distances and energies, per magnetic atom, are from rougher runs with fewer k-points, on the structure relaxed from parallel spins. With the two compared states relaxed and with the full k-points, the best other state lies 0.7 meV per magnetic atom higher. Most of the moment lies outside the spheres of the atoms that count as magnetic, so these energies aren't couplings between those atoms' spins. The atoms that count as magnetic here are 4/5 of the Ca and all of the Sn."]}}